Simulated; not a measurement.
{"fragment": "SiH4", "formula": "SiH4", "covered_by": "tmm*, 2 in the cell, or 2.1 a nm²", "abbreviations": {"tmm": "trimethylenemethane, C4H6"}, "face": "CsCl-type RuSi(110)", "about": "Part of a network of reactions for the thermal atomic layer deposition of RuSi on itself. The slab was cut from the crystal at rev-vdW-DF2's lattice (a = 2.931 Å), and is 6.3 Å thick, with its lowest 50% of atoms held and Ru and Si outermost. In rev-vdW-DF2 it had the lowest surface energy of 8 endings of 5 low-index faces that aren't polar, each in its smallest cell, at chemical potentials midway between those of the film's equilibria with its two neighbouring solids. In rev-vdW-DF2's tests of this slab with Cl, CO and an adatom, a finer k-mesh than the energies' moved an energy of adsorption by up to 0.03 eV (1.5%), a wider cell (where the site was the same) by 0.02 eV (1.1%), and more held layers by 0.04 eV (2.2%), where the percentages are of those energies' mean size. The film is taken to be this form of the crystal, though it may grow in another, or be amorphous.", "method": "Plane-wave PAW DFT in our DFT code. rev-vdW-DF2 made the structures and vibrations, from starts that learned potentials proposed, and r²SCAN+rVV10, optB88-vdW and RPBE are single points on those structures. optB88-vdW is close kin to rev-vdW-DF2, so their agreement shows little. RPBE has no dispersion, so it binds large fragments too weakly, to the slab and to each other. A star marks what is adsorbed. Energies are electronic, with no zero-point energy unless they say so. PET-MAD ran with D3 dispersion. The slab is Ru32Si32, with its lowest 32 atoms held, in a cell of 0.97 nm² by 25 Å, with a dipole correction. Its k-mesh is 2×2 shifted for structures and 3×3 for energies, which are extrapolated from a Gaussian smearing of 0.2 eV. Each energy had a search for lower electronic states. rev-vdW-DF2's also tested for a magnet, and the other methods have spin only where it found one. In a bond or a structure the slab's atoms are marked (s) and the layer's (l), and z is from the slab's highest atom under the layer alone. Atoms count as bonded within 1.22 times the sum of their covalent radii plus 0.1 Å, and hollows of different stacking aren't told apart. Wavenumbers are with the slab held still, so by the reduced mass the stretch of a bond to one of its atoms is too low, by up to about half where that atom is much the lighter. The layer is held still too, so the stretch of a heavy atom's bond to one of its light atoms can be several times too low. The layer's copies are spectators, and whatever the equation names is added to them. Every structure has that same count, which stay whole on the slab but are arranged anew, and its energy is taken against the layer alone, as its own search arranged it, which needn't be the lowest way. What is added can squeeze the spectators into the rest of a small cell, which can cost more than on a wide face at this coverage. Only a metal atom that is added, bare or in a complex, may bond to spectators, and not if one of its ligands is their like. Any other bond to one counts as another species, and so as another step. Whether such a layer would form, or last at a process's temperature, isn't tested here.", "the_layer_alone_in_rev-vdW-DF2": {"copies_by_their_bonds": {"C to 1 Ru (×2); C to 1 Si": 2}}, "known_errors": ["Against 9 binding energies of H, O and small molecules on Ru, Rh and Ir, derived from measurements, the mean absolute error was 0.33 eV (29% of the mean size) in rev-vdW-DF2, 0.49 (43%) in r²SCAN+rVV10, 0.33 (29%) in optB88-vdW and 0.29 (25%) in RPBE. In rev-vdW-DF2, all of them were too strong. RPBE's error is mostly that of NH₃ and two alkanes, which it binds too weakly or not at all. In rev-vdW-DF2, 7 differences between them of over 0.2 eV (0.61 on average) were 25% off, and 100% had the right sign. So rev-vdW-DF2 missed our pass mark (0.2 eV and 25%, with differences under 50% off and 85% right in sign). Trends between faces are barely tested. No measured case had a halogen, a precursor or a large ligand, or was on Mo or a compound.", "That check is of clean faces. Among spectators only two values were checked, water's binding among O on Ru and CO's barrier to burning among O on Rh (with 0.44 of a layer, against the measured 0.5), and the mean absolute error was 0.18 eV (20% of the mean size) in rev-vdW-DF2, 0.33 (37%) in r²SCAN+rVV10, 0.18 (21%) in optB88-vdW and 0.27 (30%) in RPBE. These are too few for a pass.", "A lower arrangement may exist. A fragment that is no step's reactant has seldom had such a start.", "Of 161 random states and tops on covered faces, a search twice as long from another seed found one lower by over 0.1 eV for 29 (18%), by 1.12 eV at most, and only a higher one for 25. It found one for 1 of the 2 that had none.", "In 14 random cases with no spin in the narrower cells, VASP's r²SCAN+rVV10 gave the saddles' heights over their two ends within 0.008 eV of this program's on average (1.0% of their mean size), and 0.04 eV at worst."], "search": "The learned potential PET-MAD relaxed 56 starts, and then 32 changes to the lowest. The starts brought the free molecule down onto the layer or into a hole in it, or took its poses from the clean face, so a lower form may lie behind a barrier. Some were set aside, as it broke up (7 starts). Another learned potential relaxed the lowest again. DFT relaxed 6 of the proposed structures.", "reaction": "SiH4(g) → SiH4*", "its_energy_eV": {"covered": {"rev-vdW-DF2": -1.61, "r²SCAN+rVV10": -1.78, "optB88-vdW": -1.46, "RPBE": -0.91, "range": "0.87 eV, 60% of their mean size (0.32 eV without RPBE)", "signs": "agree"}}, "entrance": "PET-MAD pressed the molecule through the layer onto the slab and lifted it off in several ways, and DFT relaxed only the highest point of the lowest one or two, with the height of its centre held and springs that keep its bonds from stretching far, which can raise it. A point whose layer then moved by over 0.8 Å is passed over, so the easiest way in may be lower. It lay 4.3 Å from the slab, and at -0.19 eV against the free molecule in rev-vdW-DF2. So no clear barrier over the gas was seen, but the potential may hide one further in. The layer moved by up to 0.5 Å in that relaxation, so a point further in may lie higher.", "in_rev-vdW-DF2": {"bonded": "Si to 2 Ru; H to 1 Ru (×2)", "bonds_to_the_slab_Å": {"Si1–Ru(s)": [2.42, 2.42], "H4–Ru(s)": [1.68], "H5–Ru(s)": [1.68]}, "own_bonds_Å": {"Si1–H2": 1.5, "Si1–H3": 1.5, "Si1–H4": 1.86, "Si1–H5": 1.86}, "bader_charge_e": 0.04, "bader_charges_e": {"Si1": 1.94, "H2": -0.66, "H3": -0.66, "H4": -0.29, "H5": -0.29}, "work_function_eV": {"the_layer_alone": 4.26, "with_it": 4.13}, "wavenumbers_cm-1": "137 199 291 320 349 552 596 663 754 771 978 1740 1757 2097 2113", "to_the_nearest_spectators_Å": ["H2–H(l) 2.32", "H3–H(l) 2.32"], "structure_Å": "Si1 0.00 0.00 1.71; H2 0.96 -0.68 2.64; H3 -0.96 0.68 2.64; H4 -1.06 -1.50 1.43; H5 1.07 1.50 1.43; Ru(s) -0.85 -1.20 -0.21; Ru(s) 0.85 1.20 -0.21; H(l) 3.25 -0.77 2.25; H(l) -1.81 2.81 2.25"}, "notes": ["So that value says nothing of the layer's effect, and isn't given."], "doubts": ["Some of these results are doubtful; see the notes after them."], "notes_on_the_results": {"doubts": ["On PET-MAD 7 of 56 starts of SiH4* broke up, so it may split where it reaches the slab, as most of those starts put it in a ready hole in the layer. Its state is only the lowest that stayed whole."]}, "run_times": ["a search for a fragment's layers with the learned potential PET-MAD (124 atoms): 1,858 s on 16 vCPUs (AMD EPYC).", "anneals by molecular dynamics, and relaxations with a learned potential, and not DFT (84 atoms): 142 s on one shared H100.", "relaxations with a learned potential, and not DFT, 2 runs (84 to 89 atoms): 1 to 2 s each on one shared H100.", "rev-vdW-DF2 relaxation of a slab in our DFT code, 11 runs (84 to 89 atoms): 45 to 233 s each on 16 vCPUs (AMD EPYC, Intel Xeon).", "rev-vdW-DF2 single point on a slab in our DFT code, with a search for lower electronic states, 6 runs (84 to 89 atoms): 30 to 332 s each on 16 vCPUs (AMD EPYC, Intel Xeon).", "a search for a fragment's poses with the learned potential PET-MAD (69 atoms): 266 s on 16 vCPUs (AMD EPYC).", "a search for a fragment's poses among spectators with the learned potential PET-MAD (89 atoms): 384 s on 16 vCPUs (AMD EPYC).", "r²SCAN+rVV10 single point on a slab in our DFT code, with a search for lower electronic states, 4 runs (84 to 89 atoms): 95 to 156 s each on 16 vCPUs (AMD EPYC, Intel Xeon).", "optB88-vdW single point on a slab in our DFT code, with a search for lower electronic states, 4 runs (84 to 89 atoms): 35 to 67 s each on 16 vCPUs (AMD EPYC, Intel Xeon).", "RPBE single point on a slab in our DFT code, with a search for lower electronic states, 4 runs (84 to 89 atoms): 24 to 41 s each on 16 vCPUs (AMD EPYC).", "rev-vdW-DF2 force constants of an adsorbate by finite differences in our DFT code (89 atoms): 549 s on 16 vCPUs (Intel Xeon).", "rev-vdW-DF2 relaxation with a molecule's height held in our DFT code, with the learned potential PET-MAD choosing the steps, 2 runs (89 atoms): 74 to 93 s each on 16 vCPUs (AMD EPYC)."]}